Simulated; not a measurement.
{"property": "binding energies and charge levels of a defect pair", "host": "bixbyite In₂O₃", "formula": "In2O3", "space_group": "Ia-3", "defect": "N on a site of O next to Zn on a site of In", "symbol": "N_O–Zn_In", "method": "The defects' values and the gaps are calculated by DFT, and not measured. The main ones are the hybrid HSE06's, with PBE0's and r²SCAN's beside them where those were obtained. The program is the DFT code, a plane-wave PAW code, at 420 eV, with one mean-value k-point in each supercell. In every functional the cell is held at r²SCAN's lattice, and the host's sites and the distances between them are r²SCAN's. At each charge r²SCAN relaxed many starts in the small cell (sites, bonds made or broken, spins and random moves), and the best of those in the main cell. HSE06 then relaxed the best few at the charges that might be stable, with further starts where a carrier might settle on one atom. PBE0, whose gap is wider, relaxed HSE06's lowest states again. Charged cells have Kumagai and Oba's correction (Phys. Rev. B 89, 195205), by our own code, with the static permittivity. Band edges are the perfect crystal's in the same functional, a hybrid's from a coarse mesh plus r²SCAN's change to a fine one, and they aren't shifted to the measured gap. As a check of the size, r²SCAN's lowest structures were relaxed again in the large cell. There is no spin–orbit coupling, dispersion term or vibrational energy. Each run's spin is collinear and fixed. Open shells with no net spin were tried only on dangling bonds in a covalent crystal, or where some moments had turned over by themselves. Holes on separate anions were mostly tried only with parallel spins, so their net spin is undecided.", "known_error": "Against 60 measured levels of pairs, most of them in Si and none a deep one in an oxide, this method's HSE06 missed by 0.09 eV on average and by at most 0.42, so close levels or spins may be in the wrong order, and 14 of the 60 came out metastable or at or beyond a band's edge. Against 18 measured binding energies HSE06 missed by 0.21 eV on average and by at most 0.74, nearly always binding too strongly. Other functionals' values weren't checked against measurements. Levels in wide-gap oxides and nitrides are probably less sure, since they move with the share of exact exchange. The large cell moved about 95% of r²SCAN's levels and bindings by 0.09 eV or less, though it tends to move a layered host's further. Searching 61 defects again, with three times the random moves, found a lower state in HSE06 for 5 of them, by 0.2 to 0.5 eV, and at 7 of 183 stable charges.", "definitions": "The two parts are nearest neighbours of their kinds of site, and an interstitial lies beside its partner or on an atom beside it. A binding energy is the separate parts' energy less the pair's, so it's positive where they attract. At a fixed charge the parts share it in the cheapest way that their counted states allow, which may leave a hole (h⁺) or an electron (e⁻) to the crystal. At a given Fermi level each has its own stable charge, and electrons come and go at that level. A neutral defect is the lowest of its neutral state and its charged ones with their carriers given to the crystal, at the band's edge or self-trapped. Each charge has the lowest sites, shape and spin that were found for it, so a level may join states on unlike sites. Levels are thermodynamic. Stable charges, structures and unlabelled values are HSE06's. A level at or just beyond an edge is of a localised state, and may lie inside the real gap, above all where HSE06's is too narrow. Another functional's values are for the same charges, from its own valence band, and may lie outside its own gap. They're left out where no such state was obtained in it, or its lowest isn't counted. A state isn't counted if a carrier has over 30% of its weight spread on the far half of the atoms, so shallow, hydrogen-like levels are missing, and such a donor or acceptor shows as charged across the gap. Nor is one in which the host breaks down at an extreme charge, by joining its anions with more holes than the parts bring or by further atoms leaving their sites, though most that have a milder charge's shape do count, as do most pairs with v_O at +2. Such states weren't searched in full. A state's energy is its cell's less the perfect cell's, with its electrons exchanged at the valence band's top and no reservoir for its atoms. Its nearest atoms are in Å from its middle. An atom's moment is the spin in its share of the cell, which can be a neighbour's dangling bond's. A small v is a vacancy.", "notes_with_values_in_HSE06_unless_they_name_another_method": ["Some of these results are doubtful; see the notes after them."], "band_gap_eV": {"HSE06": 2.6, "PBE0": 3.3, "r2SCAN": 1.66}, "binding_energies": {"at_fixed_charge": [{"reaction": "N_O(+4) + Zn_In(0) → N_O–Zn_In(+4)", "doubt": "Undecided, since in HSE06 it would move by -0.4 eV with the rearranged states that aren't counted.", "binding_eV": {"HSE06": 2.73, "PBE0": 2.73, "r2SCAN": 2.29, "r2SCAN_in_the_large_cell": 2.28}}, {"reaction": "N_O(+4) + Zn_In(-1) → N_O–Zn_In(+3)", "binding_eV": {"HSE06": 2.64, "PBE0": 2.64, "r2SCAN": 2.68, "r2SCAN_in_the_large_cell": 2.59}}, {"reaction": "N_O(+3) + Zn_In(-1) → N_O–Zn_In(+2)", "binding_eV": {"HSE06": 2.49, "PBE0": 2.5, "r2SCAN": 2.53, "r2SCAN_in_the_large_cell": 2.45}}, {"reaction": "N_O(+2) + Zn_In(-1) → N_O–Zn_In(+1)", "binding_eV": {"HSE06": 1.75, "PBE0": 1.76, "r2SCAN": 1.78, "r2SCAN_in_the_large_cell": 1.74}}, {"reaction": "N_O(0) + Zn_In(-1) → N_O–Zn_In(-1)", "binding_eV": {"HSE06": 0.29, "PBE0": 0.29, "r2SCAN": 0.27, "r2SCAN_in_the_large_cell": 0.28}}], "by_fermi_level_in_HSE06": [{"fermi_level": "the host's own trapped hole's", "reaction": "N_O(+5) + Zn_In(+1) + 2 e⁻ → N_O–Zn_In(+4)", "doubt": "Undecided, since in HSE06 it would move by -1.5 eV with the rearranged states that aren't counted.", "binding_eV": {"HSE06": 2.16}}, {"fermi_level": "mid-gap", "reaction": "N_O(+2) + Zn_In(-1) → N_O–Zn_In(+2) + e⁻", "binding_eV": {"HSE06": 2.45}}, {"fermi_level": "the conduction band's bottom", "reaction": "N_O(-1) + Zn_In(-1) → N_O–Zn_In(-1) + e⁻", "binding_eV": {"HSE06": -0.39}}], "between_neutral_defects_in_HSE06": {"binding_eV": {"HSE06": 1.48}, "with_their_carriers_in_the_crystal": []}}, "stable_charges_in_HSE06": [4, 3, 2, 1, -1], "charge_transition_levels": [{"transition": "(+4/+3)", "above_valence_band_eV": {"HSE06": 0.9, "PBE0": 1.28, "r2SCAN": 0.13, "r2SCAN_in_the_large_cell": 0.2}, "below_conduction_band_in_HSE06_eV": 1.7}, {"transition": "(+3/+2)", "above_valence_band_eV": {"HSE06": 1.26, "PBE0": 1.64, "r2SCAN": 0.31, "r2SCAN_in_the_large_cell": 0.34}, "below_conduction_band_in_HSE06_eV": 1.35}, {"transition": "(+2/+1)", "above_valence_band_eV": {"HSE06": 2.0, "PBE0": 2.38, "r2SCAN": 1.22, "r2SCAN_in_the_large_cell": 1.23}, "below_conduction_band_in_HSE06_eV": 0.6}, {"transition": "(+1/-1)", "above_valence_band_eV": {"HSE06": 2.23, "PBE0": 2.61, "r2SCAN": 1.41, "r2SCAN_in_the_large_cell": 1.42}, "below_conduction_band_in_HSE06_eV": 0.37}], "levels_of_metastable_charges_between": [{"transition": "(+1/0)", "above_valence_band_eV": {"HSE06": 2.46, "r2SCAN": 1.67}, "below_conduction_band_in_HSE06_eV": 0.15}, {"transition": "(0/-1)", "above_valence_band_eV": {"HSE06": 2.0, "r2SCAN": 1.14}, "below_conduction_band_in_HSE06_eV": 0.6}], "levels_at_or_just_beyond_an_edge_in_HSE06": [{"transition": "(-1/-2)", "above_valence_band_eV": {"HSE06": 2.77, "PBE0": 3.17, "r2SCAN": 2.1, "r2SCAN_in_the_large_cell": 2.1}, "below_conduction_band_in_HSE06_eV": -0.17, "below_conduction_band_in_PBE0_eV": 0.13}], "parts_alone": {"N_O": {"stable_charges_in_HSE06": [5, 4, 3, 2, 0, -1], "charge_transition_levels": [{"transition": "(+5/+4)", "above_valence_band_eV": {"HSE06": 0.19, "PBE0": 0.56, "r2SCAN": -0.62, "r2SCAN_in_the_large_cell": -0.57}, "below_conduction_band_in_HSE06_eV": 2.41}, {"transition": "(+4/+3)", "above_valence_band_eV": {"HSE06": 1.11, "PBE0": 1.49, "r2SCAN": 0.17, "r2SCAN_in_the_large_cell": 0.19}, "below_conduction_band_in_HSE06_eV": 1.49}, {"transition": "(+3/+2)", "above_valence_band_eV": {"HSE06": 1.27, "PBE0": 1.65, "r2SCAN": 0.47, "r2SCAN_in_the_large_cell": 0.52}, "below_conduction_band_in_HSE06_eV": 1.34}, {"transition": "(+2/0)", "above_valence_band_eV": {"HSE06": 1.5, "PBE0": 1.88, "r2SCAN": 0.65, "r2SCAN_in_the_large_cell": 0.69}, "below_conduction_band_in_HSE06_eV": 1.11}, {"transition": "(0/-1)", "above_valence_band_eV": {"HSE06": 1.92, "PBE0": 2.31, "r2SCAN": 1.28, "r2SCAN_in_the_large_cell": 1.28}, "below_conduction_band_in_HSE06_eV": 0.68}], "levels_of_metastable_charges_between": [{"transition": "(+2/+1)", "above_valence_band_eV": {"HSE06": 1.53, "PBE0": 1.92, "r2SCAN": 0.76, "r2SCAN_in_the_large_cell": 0.79}, "below_conduction_band_in_HSE06_eV": 1.07}, {"transition": "(+1/0)", "above_valence_band_eV": {"HSE06": 1.46, "PBE0": 1.84, "r2SCAN": 0.54, "r2SCAN_in_the_large_cell": 0.58}, "below_conduction_band_in_HSE06_eV": 1.14}]}, "Zn_In": {"stable_charges_in_HSE06": [1, 0, -1], "charge_transition_levels": [{"transition": "(+1/0)", "above_valence_band_eV": {"HSE06": 0.6, "PBE0": 0.99, "r2SCAN": 0.01, "r2SCAN_in_the_large_cell": 0.01}, "below_conduction_band_in_HSE06_eV": 2.0}, {"transition": "(0/-1)", "above_valence_band_eV": {"HSE06": 0.81, "PBE0": 1.18, "r2SCAN": 0.52, "r2SCAN_in_the_large_cell": 0.52}, "below_conduction_band_in_HSE06_eV": 1.79}]}}, "states": [{"method": "HSE06", "charge": 4, "stable_for_fermi_levels_eV": [0.0, 0.9], "net_spin_μB": 0, "structure": "One Zn lies 0.97 Å from a 6-fold site of In, with 3 O at 1.90 to 1.97 Å, 1 N at 2.02 Å and 2 In at 2.83 Å. One N lies between the sites, with 2 O at 1.23 Å and 1 Zn at 2.02 Å. A 4-fold site of O is empty, 2.26 Å from the Zn and 2.64 Å from the N. Those two atoms are 2.02 Å apart.", "energy_eV": {"HSE06": 2463.562}, "of_which_Kumagai_Oba_correction_eV": 1.951, "nearest_atoms": ["Zn 0.55 -0.66 -0.73", "N 0.35 -0.40 1.27", "O -0.24 -1.28 1.90", "O 1.16 0.31 1.87", "O -1.04 -1.67 -0.99", "O 1.81 0.74 -1.02", "O 1.83 -2.16 -0.68", "In -2.58 2.12 0.68", "In -2.19 -0.27 -2.08", "In 0.59 2.13 -2.13", "O -3.39 0.62 -0.57", "O -0.51 0.58 -3.07", "O -0.86 2.84 1.58", "In 3.06 -0.91 -2.01", "In 0.48 -3.17 -2.03", "O 1.39 -1.63 -3.30"], "next_state_found": {"method": "HSE06", "higher_by_eV": {"HSE06": 0.03}, "net_spin_μB": 0, "structure": "One O lies between the sites, with 1 N at 1.22 Å, 2 O at 2.08 to 2.69 Å, 1 Zn at 2.21 Å and 1 In at 2.54 Å. One Zn lies 0.70 Å from a 6-fold site of In, with 5 O at 1.92 to 2.21 Å and 1 In at 2.87 Å. One N lies between the sites, with 2 O at 1.22 to 1.25 Å and 1 In at 2.32 Å. A 4-fold site of O is empty, 1.59 Å from the O, 2.43 Å from the Zn and 2.76 Å from the N. A 4-fold site of O is empty, 2.28 Å from the O, 2.65 Å from the Zn and 2.31 Å from the N. The two empty sites are 3.30 Å apart. Of the host's other atoms, these have drawn apart: In–O from 2.23 to 3.14 Å and In–O from 2.21 to 3.17 Å."}}, {"method": "HSE06", "charge": 3, "stable_for_fermi_levels_eV": [0.9, 1.26], "net_spin_μB": 1, "structure": "One Zn lies 0.78 Å from a 6-fold site of In, with 1 N at 1.93 Å and 3 O at 1.93 to 1.96 Å. One N lies between the sites, with 2 O at 1.32 Å and 1 Zn at 1.93 Å. A 4-fold site of O is empty, 2.30 Å from the Zn and 2.54 Å from the N. Those two atoms are 1.93 Å apart. Its largest moments, in μB, are 0.58 on N, 0.16 on O and 0.15 on O.", "energy_eV": {"HSE06": 2464.463}, "of_which_Kumagai_Oba_correction_eV": 1.04, "nearest_atoms": ["Zn 0.63 -0.73 -0.60", "N 0.23 -0.30 1.24", "O -0.29 -1.32 1.90", "O 1.19 0.35 1.87", "O 1.84 0.69 -1.11", "O -0.96 -1.71 -1.10", "O 1.89 -2.21 -0.79", "In -2.52 2.07 0.60", "In -2.12 -0.31 -2.18", "In 0.64 2.07 -2.23", "O -3.34 0.57 -0.67", "O -0.48 0.56 -3.21", "O -0.84 2.86 1.51", "In 3.08 -0.93 -2.11", "In 0.51 -3.18 -2.13", "In 0.46 2.06 3.12"], "next_state_found": {"method": "HSE06", "higher_by_eV": {"HSE06": 0.23}, "net_spin_μB": 1, "structure": "One Zn lies 0.57 Å from a 6-fold site of In, with 5 O at 1.94 to 2.30 Å and 1 N at 2.45 Å. One N lies between the sites, with 2 O at 1.33 to 1.34 Å and 1 In at 2.29 Å. A 4-fold site of O is empty, 2.47 Å from the Zn and 3.08 Å from the N. Those two atoms are 2.45 Å apart. Of the host's other atoms, these have drawn apart: In–O from 2.23 to 2.99 Å and In–O from 2.21 to 3.03 Å. Its largest moments, in μB, are 0.64 on N, 0.19 on O and 0.12 on O."}}, {"method": "HSE06", "charge": 2, "stable_for_fermi_levels_eV": [1.26, 2.0], "net_spin_μB": 2, "structure": "One Zn lies 0.52 Å from a 6-fold site of In, with 5 O at 1.98 to 2.41 Å and 1 N at 2.21 Å. One N lies 0.96 Å from a 4-fold site of O, with 1 O at 1.24 Å and 1 Zn at 2.21 Å. Those two atoms are 2.21 Å apart. Of the host's other atoms, these have drawn apart: In–O from 2.23 to 3.11 Å. Its largest moments, in μB, are 1.20 on N and 0.58 on O.", "energy_eV": {"HSE06": 2465.721}, "of_which_Kumagai_Oba_correction_eV": 0.43, "nearest_atoms": ["Zn 0.17 0.18 -1.07", "N -0.17 -0.18 1.07", "O 0.67 0.73 1.21", "O -1.27 -1.03 -1.72", "O 1.61 1.41 -1.68", "O 1.52 -1.39 -1.38", "O -1.16 1.78 -1.38", "In 0.24 -2.42 2.43", "In -2.46 -0.04 2.46", "O -1.16 -1.33 3.64", "O -1.24 1.44 3.35", "O 1.62 -1.02 3.35", "In 0.20 -2.36 -2.76", "In -2.36 0.56 -2.75"]}, {"method": "HSE06", "charge": 1, "stable_for_fermi_levels_eV": [2.0, 2.23], "net_spin_μB": 1, "structure": "One Zn lies 0.33 Å from a 6-fold site of In, with 5 O at 2.02 to 2.15 Å and 1 N at 2.34 Å. One N lies 0.75 Å from a 4-fold site of O, with 1 O at 1.36 Å and 2 In at 2.27 to 2.29 Å. Those two atoms are 2.34 Å apart. Of the host's other atoms, these have drawn apart: In–O from 2.23 to 3.25 Å. Its largest moments, in μB, are 0.66 on N and 0.25 on O.", "energy_eV": {"HSE06": 2467.722}, "of_which_Kumagai_Oba_correction_eV": 0.077, "nearest_atoms": ["Zn 0.27 0.30 -1.10", "N -0.27 -0.30 1.10", "O 0.64 0.71 0.98", "O 1.69 1.50 -1.89", "O -1.15 -0.91 -1.88", "O 1.62 -1.28 -1.58", "O -1.08 1.88 -1.59", "In 0.34 -2.23 2.13", "In -2.28 0.03 2.16", "O -1.06 -1.26 3.53", "O -1.18 1.54 3.19", "O 1.75 -0.92 3.19"], "next_state_found": {"method": "HSE06", "higher_by_eV": {"HSE06": 2.3}, "net_spin_μB": 3, "structure": "One N lies on a 4-fold site of O, with 1 Zn at 2.15 Å, 3 In at 2.35 to 2.45 Å and 4 O at 2.46 to 2.87 Å. One Zn lies on a 6-fold site of In, with 5 O at 1.95 to 2.23 Å and 1 N at 2.15 Å. Those two atoms are 2.15 Å apart. Its largest moments, in μB, are 2.02 on N, 0.28 on O, 0.25 on O and 0.15 on O."}}, {"method": "HSE06", "charge": 0, "stable_for_fermi_levels_eV": null, "net_spin_μB": 0, "structure": "One Zn lies on a 6-fold site of In, with 1 N at 1.99 Å and 5 O at 2.07 to 2.36 Å. One N lies 0.82 Å from a 4-fold site of O, with 1 O at 1.53 Å, 1 Zn at 1.99 Å and 2 In at 2.27 to 2.29 Å. Those two atoms are 1.99 Å apart. Of the host's other atoms, these have drawn apart: In–O from 2.23 to 3.03 Å.", "energy_eV": {"HSE06": 2470.177}, "of_which_Kumagai_Oba_correction_eV": 0}, {"method": "HSE06", "charge": -1, "stable_for_fermi_levels_eV": [2.23, 2.6], "net_spin_μB": 1, "structure": "One N lies on a 4-fold site of O, with 3 In at 2.11 to 2.16 Å and 1 Zn at 2.63 Å. One Zn lies on a 6-fold site of In, with 5 O at 2.01 to 2.22 Å. Those two atoms are 2.63 Å apart. Its largest moments, in μB, are 0.89 on N.", "energy_eV": {"HSE06": 2472.179}, "of_which_Kumagai_Oba_correction_eV": 0.203, "nearest_atoms": ["N -0.73 -0.84 0.70", "Zn 0.73 0.84 -0.70", "O 2.18 1.75 -1.77", "O 2.11 -0.19 0.45", "In -1.57 -1.78 -0.99", "In 0.95 -1.44 1.90", "In -1.56 0.75 1.89", "O -0.14 2.07 0.90", "O -0.13 -0.56 -2.15", "O -0.59 2.20 -1.85", "O -2.58 -2.94 0.58", "O -0.25 -0.21 3.41"], "next_state_found": {"method": "HSE06", "higher_by_eV": {"HSE06": 0.25}, "net_spin_μB": 1, "structure": "One Zn lies on a 6-fold site of In, with 1 N at 2.04 Å and 5 O at 2.14 to 2.30 Å. One N lies on a 4-fold site of O, with 1 Zn at 2.04 Å, 3 In at 2.19 to 2.44 Å and 1 O at 2.78 Å. Those two atoms are 2.04 Å apart. Its largest moments, in μB, are 0.82 on N."}}, {"method": "HSE06", "charge": -2, "stable_for_fermi_levels_eV": null, "net_spin_μB": 0, "structure": "One Zn lies on a 6-fold site of In, with 1 N at 1.98 Å and 5 O at 2.12 to 2.42 Å. One N lies on a 4-fold site of O, with 1 Zn at 1.98 Å and 3 In at 2.13 to 2.14 Å. Those two atoms are 1.98 Å apart.", "energy_eV": {"HSE06": 2474.954}, "of_which_Kumagai_Oba_correction_eV": 0.691}], "search": {"charges_tried": [-4, -3, -2, -1, 0, 1, 2, 3, 4, 5, 6], "r2SCAN_relaxations_in_the_small_cell": 557, "r2SCAN_relaxations_in_the_main_cell": 71, "HSE06_relaxations": 40}, "host_crystal": {"lattice": "relaxed in r²SCAN", "primitive_cell_Å": ["5.0785 5.0785 5.0785", "5.0785 -5.0785 -5.0785", "-5.0785 5.0785 -5.0785"], "atoms_Å": ["In 0.0000 0.0000 0.0000", "In 0.0000 5.0785 0.0000", "In 0.0000 0.0000 -5.0785", "In 5.0785 0.0000 0.0000", "In -2.1945 5.0785 -2.5393", "In 7.2731 0.0000 -2.5393", "In 2.1945 0.0000 -2.5393", "In 2.8840 5.0785 -2.5393", "In 2.5393 2.8840 0.0000", "In 2.5393 2.1945 -5.0785", "In 7.6178 2.1945 0.0000", "In -2.5393 2.8840 -5.0785", "In 0.0000 2.5393 -7.2731", "In 5.0785 2.5393 2.1945", "In 5.0785 2.5393 -2.8840", "In 0.0000 2.5393 -2.1945", "O 0.9685 1.4232 -3.7361", "O 4.1100 3.6553 -1.3424", "O -0.9685 3.6553 -3.7361", "O 6.0471 1.4232 -1.3424", "O 0.9685 8.7339 -1.3424", "O 4.1100 -3.6553 -3.7361", "O -0.9685 6.5017 -1.3424", "O 6.0471 -1.4232 -3.7361", "O 1.3424 6.0471 -3.6553", "O 3.7361 -0.9685 -1.4232", "O 1.3424 4.1100 -1.4232", "O 3.7361 0.9685 -3.6553", "O 3.7361 6.0471 3.6553", "O 1.3424 -0.9685 -8.7339", "O 3.7361 4.1100 1.4232", "O 1.3424 0.9685 -6.5017", "O 1.4232 6.4210 0.9685", "O 3.6553 -1.3424 -6.0471", "O 3.6553 6.4210 -0.9685", "O 1.4232 -1.3424 -4.1100", "O 3.6553 3.7361 -4.1100", "O 1.4232 1.3424 -0.9685", "O 1.4232 3.7361 -6.0471", "O 3.6553 1.3424 0.9685"], "static_permittivity_in_r2SCAN_xx_yy_zz": [10.5, 10.5, 10.5], "supercells": {"small": {"atoms": 80, "nearest_image_Å": 10.2}, "main": {"atoms": 160, "nearest_image_Å": 14.4, "matrix": [[-1, 1, 0], [-1, -1, -2], [-1, -2, -1]], "k_point": [-0.02, 0.52, -0.25]}, "large": {"atoms": 320, "nearest_image_Å": 17.6}}}, "notes_on_the_results": {"notes_with_values_in_HSE06_unless_they_name_another_method": ["N_O(+5) has a charge correction of 3.5 eV, so its energy is less sure.", "N_O(+5) fits a point charge poorly, so its correction may be off by 0.2 eV, by a rough estimate.", "Zn_In(+1) has a state in which atoms of the host have joined or left their sites to take the further holes, which isn't counted. It would lie under the less positive charges for a Fermi level below 1.16 eV. The state that is given lies 0.91 eV above it.", "Zn_In(+2) has a state in which atoms of the host have joined or left their sites to take the further holes, which isn't counted. It would lie under the less positive charges for a Fermi level below 1.01 eV.", "In HSE06 the host traps a hole by itself, 0.11 eV from the band's edge, so a further one that a defect holds no more than 0.05 eV deeper isn't counted."]}, "run_times": ["search of many r²SCAN relaxations, four at a time, in the small cell, 13 runs (80 atoms): 408 to 2,566 s each on 16 vCPUs (AMD EPYC, Intel Xeon).", "r²SCAN relaxation, in the main cell, 80 runs: 50 to 664 s each on 8 vCPUs (AMD EPYC, Intel Xeon).", "HSE06 band edges, in the primitive cell (40 atoms): 15 s on 32 vCPUs (AMD EPYC).", "r²SCAN band edges, in the primitive cell, 2 runs (40 atoms): 7 to 12 s each on 32 vCPUs (AMD EPYC).", "HSE06 relaxation, in the main cell, 41 runs: 6 to 34 s each on one H100.", "r²SCAN relaxation, in the large cell: 54 s on 32 vCPUs (AMD EPYC).", "r²SCAN relaxation, in the large cell, 6 runs: 6 to 13 s each on one H100.", "PBE0 relaxation, in the main cell, 7 runs: 6 to 10 s each on one H100.", "PBE0 band edges, in the primitive cell (40 atoms): 12 s on 32 vCPUs (AMD EPYC)."]}